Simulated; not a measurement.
{"formula": "SrCuAs", "space_group": "P6_3/mmc", "property": "point defect", "of": {"defect": "Ge on As's site"}, "method": {"name": "HSE06 supercell at one k-point, with the atoms held where r²SCAN left them after a search in PBEsol, and corrected for its size", "program": "VASP 6.6.1, with our DFT code for the band gap and the permittivities, and pydefect 0.10.1 for the correction", "known_error": "Only two deep acceptors' levels were checked, which were 0.06 and 0.13 eV deeper than measured."}, "notes": ["Charges from +1 to −1 were calculated, in a supercell of 48 atoms whose images lie 11.2 Å apart. There, at one mean-value k-point, away from Γ, VASP relaxed eight defect structures with PBEsol, and then, with r²SCAN, the best at each charge that the defect held. A relaxation stops, often at its first step in the second functional, once it is predicted to gain under 4 meV more in the first or 8 meV in the second, and that gain is counted. One that runs out of steps may have up to 50 meV left. The size correction (after Kumagai and Oba) uses a static permittivity of 16.5 to 19.2 by axis.", "Only the nearest neighbours are listed, so longer bonds may be left out."], "caution": "Some of these results are doubtful; see the notes after them.", "structure": {"cell": {"a": 4.248, "c": 8.566}, "sites": [["Sr", "2a", 0, 0, 0], ["Cu", "2c", "1/3", "2/3", 0.25], ["As", "2d", "1/3", "2/3", 0.75]], "relaxed_in": "r²SCAN", "starting_structure": "a calculated one from the Materials Project"}, "values": {"host_band_gap_eV": 0.54, "stable_charges": [0, -1], "further_charges_may_be_stable": true, "transition_levels": [{"charges": "0/-1", "above_valence_band_eV": null, "below_conduction_band_eV": null}]}, "ground_state": {"method": "r²SCAN", "program": "our DFT code", "energy_above_hull_meV_per_atom": 0, "magnetic_order": "none"}, "notes_on_the_results": {"notes": ["VASP then ran HSE06 on two of the defect's structures and on the perfect cell, with the atoms held. Those are the states that were stable in r²SCAN or might become so, and the hybrid hasn't tested any other charge. The valence-band top is the perfect cell's highest level, moved by r²SCAN's step from its k-point to the true top, and the gap of 0.5 eV is HSE06's by our DFT code.", "As the Fermi level rises through the gap, the defect's charge goes from 0 to −1. (0/−1) isn't settled: at a charge of 0, not every starting structure settled in the search for a distortion that traps its hole. It isn't known whether the defect can turn positive.", "Counting from the valence-band top, the study from r²SCAN's energies, in the same gap, has (0/−1) not settled.", "At a charge of −1, it has 3 Cu at 2.43 Å and 6 Sr at 3.23 Å, where As had 3 Cu at 2.45 Å and 6 Sr at 3.26 Å.", "These further numbers aren't settled. By HSE06's own states, at 0 and −1, (0/−1) lies 0.05 eV inside the valence band. The energy of so spread a hole depends on the cell. At its one k-point, the perfect crystal's highest filled level lies 0.48 eV below the valence-band top, and the hole gains up to 0.12 eV by exchange with itself.", "The remaining notes are on the crystal's structure and ground state.", "In r²SCAN, a gap as narrow as this crystal's is often half the real one, or less."]}, "run_times": {"this_property": ["Our DFT code, r²SCAN single point (6 atoms, 81 k-points): 6 s on 4 vCPUs (AMD EPYC).", "Our DFT code, HSE06 single point with band energies, 2 runs (6 atoms, 196 k-points): 44 s (bands at 3 k-points) and 57 s (bands at 1 k-point) on 16 vCPUs (AMD EPYC).", "Our DFT code, r²SCAN single point with band energies (6 atoms, 196 k-points, bands at 4 k-points): 8 s on 4 vCPUs (AMD EPYC).", "Our DFT code, r²SCAN DFPT Γ-point phonons, permittivity and Born charges with their ground state (6 atoms, 405 k-points, further k-points of its own for the field's response): 66 s on 16 vCPUs (AMD EPYC).", "pydefect, finite-size charge corrections, 9 runs: 2 s each on 4 vCPUs, summing to 18 s.", "Its runs, timed or not, include those on the perfect crystal, and the semilocal search for the defect's structures."]}}